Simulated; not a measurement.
{"formula": "FeIr2Al4", "space_group": "R-3m", "property": "Mössbauer parameters", "of": {"nucleus": "193Ir"}, "method": {"name": "r²SCAN", "program": "dft", "known_error": "These runs use the DFT code's usual PAW data, as the ground state did."}, "notes": ["The hyperfine field rests on the calculated magnetic order, leaves out its orbital and dipolar parts, which can be as large, and isn't given as a value. It has hardly been tested at this nucleus, and may be several times off.", "Spin–orbit coupling is left out, which can move the gradients at and beside Ir. In our tests it moved some heavy elements' by next to nothing, and Bi's in Bi₂Se₃ by over half.", "The gradients are those of the magnetic state, whose order, uneven filling of the orbitals or slight distortion can give a site a gradient or an asymmetry that the structure's symmetry forbids.", "The remaining notes are on the crystal's structure and ground state.", "r²SCAN puts the magnetic metals Cr, Fe and Co too low in energy beside many of their compounds, so one that has been made can seem unstable, most of all where that element is among its competing phases.", "r²SCAN can give a metal moments that are too large, or that the real one lacks, and can choose the wrong order."], "structure": {"cell": {"a": 4.229, "c": 19.833}, "sites": [["Fe", "3a", 0, 0, 0], ["Ir", "6c", 0, 0, 0.2565], ["Al", "6c", 0, 0, 0.1298], ["Al", "6c", 0, 0, 0.3878]], "relaxed_in": "r²SCAN", "starting_structure": "a calculated one from the Alexandria database"}, "values": {"sites": {"Ir": {"isomer_shift_mm_per_s": 0.96, "quadrupole_splitting_mm_per_s": 0.68, "Vzz_1e21_V_per_m2": 4.39, "asymmetry": 0, "Vzz_axis": "along c (towards a neighbouring Al)", "contact_hyperfine_field_T": null}}}, "ground_state": {"method": "r²SCAN", "program": "dft", "energy_above_hull_meV_per_atom": 23, "magnetic_order": "ferromagnetic"}, "notes_on_the_results": {"notes": ["The parameters are for atoms at rest. Velocities are for the γ ray of 73 keV. The splitting has the sign of eQVzz, for the ground level's tabulated quadrupole moment Q of +751 mb (Stone, IAEA, INDC(NDS)-0833, 2021).", "At Ir the calculation gives a contact hyperfine field of +0.2 T, counted as positive along the crystal's net spin moment.", "By Löwdin's projections in the DFT code, Ir's d orbitals hold 8.26 electrons, and dxy + dx²−y² − (dxz + dyz)/2 − dz² is −0.03, with z along the axis of Vzz. These counts move charge from anions to cations, so they compare only between sites with like neighbours, and to about 0.03 electron. A positive imbalance makes Vzz more positive, but uneven p orbitals, which aren't counted, often outweigh it.", "The isomer shift is against Ir metal, from the density at the nucleus by a straight line that is fitted to the measured shifts of 7 sites. So few sites make the known error itself unsure, and five of them are complex ions, which we calculated in salts of our own choice."]}, "run_times": {"this_property": ["r²SCAN single point with electric field gradients (7 atoms, 4,000 k-points, spin-polarised): 94 s on 4 vCPUs (Intel Xeon).", "r²SCAN single point with electric field gradients on a coarser k-mesh as a check (7 atoms, 2,048 k-points, spin-polarised): 2.1 min on 4 vCPUs (Intel Xeon).", "r²SCAN single point (7 atoms, 864 k-points, spin-polarised): 42 s on 4 vCPUs (AMD EPYC).", "Together these used 17 vCPU-minutes."]}}